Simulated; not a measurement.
{"formula": "FeNiRh", "space_group": "Imm2", "property": "magnetic ground state among collinear orders", "method": {"name": "r²SCAN", "program": "dft", "known_error": "On metals of V to Ni other than oxides and halides in our tests, it told rightly whether a magnet has a net moment or is an antiferromagnet in 82 of 96, made strong magnets' net moments 14% too large on average, and gave moments to 13 of 22 that have no magnetic order. Its competing phases and elements may have used any of our builds. Put on one zero, their energies agreed within 0.13 meV per atom in nine of ten, but about one magnetic run in fifty ended in another state."}, "notes": ["The moments are spins alone, and a site's is that within a sphere whose radius is about 0.4 of its atom's shortest bond.", "Moments that are too large can reverse the polarisation's sign, as they do in iron.", "r²SCAN puts the magnetic metals Cr, Fe and Co too low in energy beside many of their compounds, so one that has been made can seem unstable, most of all where that element is among its competing phases.", "In our tests r²SCAN made most magnetic metals' net moments too large, a few by over half. A weak moment can be several times too large, and even a large one may not be real."], "caution": "Some of these results are doubtful; see the notes after them.", "structure": {"cell": {"a": 2.854, "b": 2.999, "c": 8.75}, "sites": [["Fe", "2a", 0, 0, 0], ["Ni", "2a", 0, 0, 0.3516], ["Rh", "2a", 0, 0, 0.6667]], "relaxed_in": "r²SCAN", "starting_structure": "a calculated one from the Alexandria database"}, "values": {"magnetic_order": "ferromagnetic", "kind_of_order_is_decided_in_this_method": true, "net_moment_μB_per_formula_unit": 4.94, "magnetisation_T": 1.54, "site_moments_μB": {"Fe": 3.26, "Ni": 0.98, "Rh": 0.88}, "spin_polarisation_at_fermi_level_percent": -66, "list_of_orders": [{"order": "parallel spins", "energy_meV_per_magnetic_atom": 0}, {"order": "spins opposed in none of the Fe–Fe pairs at 2.86 Å, none at 3.00 Å and half at 4.84 Å", "energy_meV_per_magnetic_atom": 35}, {"order": "spins opposed in none of the Fe–Fe pairs at 2.86 Å, none at 3.00 Å and all at 4.84 Å", "energy_meV_per_magnetic_atom": 68}, {"order": "spins opposed in none of the Fe–Fe pairs at 2.86 Å, half at 3.00 Å and 1/4 at 4.84 Å", "energy_meV_per_magnetic_atom": 100}, {"order": "spins opposed in all of the Fe–Fe pairs at 2.86 Å, half at 3.00 Å and half at 4.84 Å", "energy_meV_per_magnetic_atom": 148}]}, "ground_state": {"method": "r²SCAN", "program": "dft", "energy_above_hull_meV_per_atom": 97}, "notes_on_the_results": {"notes": ["By their coarse meshes of k-points, the list's energies can be several meV off.", "The polarisation is averaged over about 0.1 eV, and is negative since it favours the minority spin.", "The crystal's relaxation moved far from the starting structure.", "This is the lowest state found from 15 collinear starts. The list's distances and energies, per Fe or Ni atom, are from rougher runs with fewer k-points, on the structure relaxed from parallel spins. With the two compared states relaxed and with the full k-points, the best other state of short period (spins opposed in none of the pairs at 2.86 Å, none at 3.00 Å and all at 4.84 Å) lies 59 meV per Fe or Ni atom higher. An order that turns over less often, as with two layers up and two down, or unevenly, as with one spin in four, lies closer to parallel spins, at +30 meV per Fe or Ni atom with the full k-points, but isn't counted as the best other state. The list leaves out further states, from +149 up.", "The ground state leaves out spin–orbit coupling, which is strong on Rh, and can change or remove the moments, and with them the order and any gap."]}}